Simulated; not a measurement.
{"formula": "Sm(SeO3)Cl", "space_group": "Pnma", "property": "point defect", "of": {"defect": "Mg on Sm's site"}, "method": {"name": "r²SCAN supercell at one k-point, searched from several starting structures in PBEsol, relaxed in VASP, given its energies by single points in our DFT code, corrected for its size, and set against HSE06's band edges", "program": "VASP 6.6.1 for the supercells' structures, with our DFT code for their energies, our DFT code for the band edges and the permittivity, and pydefect 0.10.1 for the correction", "known_error": "Twenty-four acceptors' levels were 0.26 eV from measured ones on average, and mostly too deep, and localised holes were up to 0.8 eV too deep; formation energies were 0.5 eV off for Schottky and Frenkel pairs, nearly all in halides, and a like calculation of neutral oxygen vacancies was 0.8 eV off. All those tests but the oxygen vacancies' had VASP's energies for the supercells, and not our DFT code's. The cells weren't relaxed again in our DFT code, which would usually change the energies only slightly. A capture's relaxation and emission peak are more sensitive to that."}, "notes": ["Charges from +3 to −1 were calculated, in a supercell of 48 atoms whose images lie 10.2 Å apart. There, at one mean-value k-point, away from Γ, VASP relaxed 18 defect structures with PBEsol, and then, with r²SCAN, the best at each charge that the defect held. A relaxation stops, often at its first step in the second functional, once it is predicted to gain under 4 meV more in the first or 8 meV in the second, and that gain is counted. One that runs out of steps may have up to 50 meV left. The size correction (after Kumagai and Oba) uses a static permittivity of 7.7 to 9.0 by axis.", "Aligned by the mean electrostatic potential, HSE06's valence-band top lies 0.59 eV below r²SCAN's, and its conduction-band bottom 0.44 eV above r²SCAN's, whose gap is 5.01 eV with the supercell's settings. The 4f electrons of Sm are held in the core, so any band edge, level or trapping that they would bring is left out. Unless it is said below, a deep level stays put while those edges move, so its depth changes by that edge's shift.", "The remaining notes are on the crystal's structure and ground state.", "Sm is calculated as trivalent, with its 4f electrons held in the core, so their moment and levels are left out. Its PAW file is pslibrary's, regenerated with an added f projector that was set by agreement with VASP.", "Sm's empty 4f level may really lie below the conduction band, and narrow the gap.", "The gap in r²SCAN is usually too narrow, unless a real 4f level lies inside it."], "caution": "Some of these results are doubtful; see the notes after them.", "values": {"host_band_gap_eV": 6.04, "stable_charges": [0, -1], "further_charges_may_be_stable": true, "transition_levels": [{"charges": "0/-1", "above_valence_band_eV": 1.47, "below_conduction_band_eV": 4.57, "kind": "hole localised at the defect"}], "formation_energy_with_fermi_level_at_valence_band_top_eV": {"0": 2.29, "-1": 3.76}, "formation_energy_with_fermi_level_in_mid_gap_eV": 0.74, "growth_for_these_energies": {"chemical_potentials_from_elements_at_0_K_eV": {"Mg": -4.6, "Sm": -7.66}, "in_equilibrium_with": ["elemental Se", "solid MgSeO₃ (structure by analogy)", "solid Sm₃O₂(SeO₃)₂Cl from OQMD", "solid Sm₂O(SeO₃)₂ from OQMD"]}, "unpaired_electrons_outside_4f_shells": {"0": 1, "-1": 0}, "capture_of_a_carrier": {"charge_before": 0, "captures": "electron", "zero_phonon_line_eV": 4.57, "relaxation_energy_eV": 1.52, "mean_phonon_energy_meV": 30, "huang_rhys_factor": 51.1, "classical_barrier_to_nonradiative_capture_eV": 1.52, "emission_peak_if_radiative_eV": 3.04, "emission_width_at_300_K_eV": 0.7}}, "structure": {"cell": {"a": 7.38, "b": 7.104, "c": 8.974}, "sites": [["Sm", "4c", 0.1087, 0.25, 0.0382], ["Se", "4c", 0.213, 0.25, 0.6308], ["Cl", "4c", 0.4438, 0.25, 0.1823], ["O", "4c", 0.2519, 0.25, 0.8145], ["O", "8d", 0.143, 0.5754, 0.0688]], "relaxed_in": "r²SCAN", "starting_structure": "a calculated one from the Materials Project"}, "ground_state": {"method": "r²SCAN", "program": "our DFT code", "energy_above_hull_meV_per_atom": 0, "magnetic_order_without_4f_moments": "none"}, "notes_on_the_results": {"notes": ["The formation energies and levels are from single points in our DFT code with r²SCAN, at the same k-point, on the structures that VASP relaxed: the perfect cell's and the defect's at charges of +3, +2, +1, 0 and −1, and also as the trapped hole distorts it. The elements' energies are our DFT code's too, as the chemical potentials are. The structures, the spins, the orbitals that decide which states count and the relaxation that follows a capture are VASP's. So are r²SCAN's own gap and band edges above, and the energy by which the perfect crystal traps a carrier, which therefore compares only roughly with the energies here. Our DFT code holds the 4f electrons of Sm in the core too, with an f projector that was set by agreement with VASP.", "At the level (0/−1) the hole is localised on a pair of Cl that were 3.76 Å apart. Its energy is taken from the orbital that it empties, in the distorted cell with that orbital filled, since r²SCAN would spread it out, and moves with the valence-band top from r²SCAN to HSE06. It isn't known whether the defect can turn positive, since no starting structure put a second hole into the first one's distortion.", "At a charge of −1, it has 5 O at 2.06 to 2.29 Å and 2 Cl at 2.72 to 2.79 Å, where Sm had 5 O at 2.27 to 2.43 Å and 2 Cl at 2.79 Å. At a charge of 0 the defect has the localised hole. It is shared by two Cl, which close from 3.76 to 2.77 Å and hold 51% and 45% of its orbital.", "By these energies the crystal can't form from Cl₂ and O₂ at 1000 K and 1 bar (−1.20 eV for Cl and −1.10 eV for O), so the growth that needs the least of those gases is taken, whether or not it is the best. The competing phases have Sm only as trivalent, so a real phase with another valence could raise the defect's least cost.", "At a charge of 0 the defect can capture an electron from the conduction-band bottom, which frees 4.57 eV. The atoms then move, by 5.6 amu^½ Å in mass-weighted distance, and give 1.52 eV to phonons, so the emission peaks at 3.04 eV. Of that relaxation, 0.33 eV is the correction for the cell's size, mostly for the ions' polarisation beyond it. The motion and its forces are only those within the cell. By the forces that set off that motion, the phonons' mean energy is 30 meV, and so the Huang–Rhys factor is 51. That makes the band 0.50 eV wide at half its height in the cold, and 0.70 eV at 300 K. The two states' parabolas cross 1.5 eV up, which is the classical barrier to capture without light. Any error in HSE06's gap passes into these energies. Stiff modes rule the phonons' mean energy, so the Huang–Rhys factor is a lower bound. The electron is taken from its band's edge, though by this method it first traps itself in this crystal, by 1.70 eV, which would lower the zero-phonon line by as much. In our tests in GaN, this method's emission peaks were 0.15 to 0.9 eV too low.", "These further numbers aren't settled. States at a charge of +2 and +1 aren't counted, since this method can't put a further, loosely held hole on the same footing as the trapped first one. If they are counted, then by r²SCAN's own states, at +3, +2, +1, 0 and −1, without the trapped one, (+2/+1) lies 0.31 eV above the valence-band top, and (+1/−1) lies 0.45 eV above the valence-band top. A carrier in a wide orbital is counted from its band edge there, and moves with it from r²SCAN to HSE06. The energy of so spread a hole depends on the cell. At its one k-point, the perfect crystal's highest filled level lies 0.06 eV below the valence-band top.", "By this method a hole also traps itself in the perfect crystal, by 0.77 eV, so no more than the rest of its depth binds it to the defect.", "With the Fermi level less than 2.28 eV below the conduction-band bottom its energy is below zero, so it would form until it had pushed the Fermi level back.", "Only the nearest neighbours are listed, so longer bonds may be left out. HSE06 often makes so wide a gap too narrow, by a few tenths of an eV or, in the widest, by over 2 eV, so levels may lie further from one edge or both than is given, and one just inside the true gap may be missed. The edges' error also passes into the formation energies of charged states, and of those with a shallow or localised carrier."]}, "run_times": {"this_property": ["Our DFT code, r²SCAN single point (24 atoms, 24 k-points): 25 s on 4 vCPUs (Intel Xeon).", "Our DFT code, HSE06 single point with band energies (24 atoms, 3×3×3 k-mesh, bands at 3 k-points): 4.9 min on 16 vCPUs (Intel Xeon).", "Our DFT code, r²SCAN single point with band energies (24 atoms, 54 k-points, bands at 4 k-points): 47 s on 4 vCPUs (Intel Xeon).", "Our DFT code, r²SCAN DFPT Γ-point phonons, permittivity and Born charges with their ground state (24 atoms, 24 k-points, 32-point k-mesh for the field's response in a reduced basis): 9.6 min on 16 vCPUs (AMD EPYC).", "pydefect, finite-size charge corrections, 31 runs: 2 to 4 s each on 4 vCPUs (AMD EPYC), summing to 93 s.", "Our DFT code, r²SCAN single point, 7 runs (48 atoms, 1 k-point): from 6 s to 12 s (spin-polarised, charged cell) on 16 vCPUs (Intel Xeon), summing to 57 s.", "Our DFT code, r²SCAN single point with band energies (24 atoms, 54 k-points, bands at 12 k-points): 9 s on 16 vCPUs (Intel Xeon).", "Its runs, timed or not, include those on the perfect crystal, and any on an element, but not those behind its hull of competing phases."]}}